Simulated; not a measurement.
{"formula": "Nb4CoP", "space_group": "P4/mcc", "property": "plasma frequency and Fermi velocity", "method": {"name": "r²SCAN", "program": "The DFT code and BoltzTraP2 26.3.1", "known_error": "In our tests on 28 metals, its plasma frequencies missed the measured ones by 13% in the median and were mostly too high, most of all in the magnets Fe and FeSn, at 1.7 and 2.6 times the measured."}, "notes": ["BoltzTraP2 interpolated the bands from 1768 irreducible k-points. The sums over the Fermi surface are at 300 K, without spin–orbit coupling. The plasma frequency is Drude's, unscreened. All electrons are taken to have one mean free path λ, which isn't calculated. Correlations that make electrons heavier are left out.", "The remaining notes are on the crystal's structure and ground state.", "r²SCAN puts the magnetic metals Cr, Fe and Co too low in energy beside many of their compounds, so one that has been made can seem unstable, most of all where that element is among its competing phases."], "structure": {"cell": {"a": 6.122, "c": 4.998}, "sites": [["Nb", "8m", 0.1576, 0.3339, 0], ["Co", "2a", 0, 0, 0.25], ["P", "2c", 0.5, 0.5, 0.25]], "relaxed_in": "r²SCAN", "starting_structure": "a measured one from the Crystallography Open Database"}, "values": {"plasma_frequency_eV": 2.39, "rms_fermi_velocity_1e5_m_per_s": 2.12, "resistivity_times_mean_free_path_1e-16_ohm_m2": 20.4, "lowest_plasma_frequency_eV": 2.27, "highest_plasma_frequency_eV": 2.6, "resistivity_times_mean_free_path_along_best_axis_1e-16_ohm_m2": 17.9, "resistivity_times_mean_free_path_along_worst_axis_1e-16_ohm_m2": 22.0}, "ground_state": {"method": "r²SCAN", "program": "dft", "energy_above_hull_meV_per_atom": 74, "magnetic_order": "none"}, "notes_on_the_results": {"notes": ["The plasma frequency is 2.27 eV in the ab plane and 2.60 along c, with a root mean square of 2.39.", "The resistivity times λ is 22.0 × 10⁻¹⁶ Ω m² in the ab plane and 17.9 along c, with a harmonic mean of 20.4."]}, "run_times": {"this_property": ["r²SCAN single point with band energies (12 atoms, 250 k-points, bands at 54 k-points): 15 s on 4 vCPUs (AMD EPYC).", "r²SCAN single point with band energies, 9 runs (12 atoms, 250 k-points): from 12 s (bands at 120 k-points) to 33 s (bands at 884 k-points) on 16 vCPUs (AMD EPYC), summing to 2.8 min.", "BoltzTraP2, band interpolation and Boltzmann transport, 5 runs (12 atoms, 8 bands): from 3 s (54 irreducible k-points) to 29 s (1,768 irreducible k-points) on 4 vCPUs (AMD EPYC), summing to 48 s.", "Together these used 48 vCPU-minutes."]}}